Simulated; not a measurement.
{"formula": "As2O5", "space_group": "P2_12_12_1", "property": "lattice thermal conductivity", "of": {"temperature_K": 300}, "method": {"name": "the phonons' Boltzmann equation with three-phonon, four-phonon and isotope scattering, and wave-like tunnelling between branches, on forces from r²SCAN", "program": "The DFT code, phono3py 4.13 and FourPhonon 1.3, with our own scripts for the force constants", "known_error": "In our test of r²SCAN near 300 K on 44 crystals that are bonded in three dimensions, it lay typically 13% above single crystals' measured values and 50% above polycrystals', and one in ten was off by a factor of 2."}, "notes": ["The conductivity is a mean over directions, for the perfect lattice as it is at 0 K, whether or not that survives to this temperature.", "The force constants were fitted to the forces in 70 randomly displaced supercells, with Born charges found by perturbation theory with r²SCAN.", "The strongest bonds set the cubic forces' share, which says little of a loosely held atom.", "The carriers' medians are weighted by the heat that each mode carries, and that of the free path needn't be the product of the other two. These medians follow whichever modes still carry the heat, so more scattering can raise them.", "The carriers' speed along a direction is only its part that way, and the figures that name no direction are of the mean.", "Branches are counted from the lowest at each wavevector.", "The phonons' mesh has 225 wavevectors, and a listed mode's share of the heat is that of all its equivalent wavevectors together. The modes nearest Γ also stand for the longer waves that the mesh misses, so their shares, and those of the lowest frequencies, depend on the mesh. The four-phonon rates are sampled at random, so the lifetime and share of a mode that is scattered mostly that way can be far off.", "Tunnelling between branches is in the conductivity, and is left out of the shares of the heat and of the medians.", "An element's sites are numbered in the order in which the structure lists them.", "Wavevectors q are in the reciprocal axes of the conventional cell.", "The remaining notes are on the crystal's structure and ground state.", "The gap in r²SCAN is typically 20 to 30% too narrow, by our tests."], "values": {"conductivity_W_per_m_K": 4.6, "conductivity_by_axis_W_per_m_K": {"a": 8.5, "b": 2.3, "c": 3.1}, "isotopically_pure_conductivity_W_per_m_K": 4.7, "conductivity_in_100_nm_grains_W_per_m_K": 3.5, "conductivity_by_axis_within_one_100_nm_grain_W_per_m_K": {"a": 6.4, "b": 1.9, "c": 2.2}, "frequency_below_which_heat_is_carried_in_100_nm_grains_cm-1": {"50%": 100, "90%": 239}, "percent_of_heat_by_the_lowest_three_branches_in_100_nm_grains": 44, "lattice_thermal_diffusivity_mm2_per_s": 2.0, "isochoric_heat_capacity_MJ_per_m3_K": 2.31, "heat_carriers": {"median_free_path_nm": 17, "median_speed_km_per_s": 2.9, "median_lifetime_ps": 6.2, "percent_of_heat_capacity_that_carries_half_the_heat": 1.6}, "heat_carriers_along_the_best_direction": {"median_speed_km_per_s": 2.6, "median_lifetime_ps": 6.6, "percent_of_heat_capacity_that_carries_half_the_heat": 1.0}, "heat_carriers_along_the_worst_direction": {"median_speed_km_per_s": 1.9, "median_lifetime_ps": 4.4, "percent_of_heat_capacity_that_carries_half_the_heat": 0.88}, "frequency_below_which_heat_is_carried_cm-1": {"50%": 84, "90%": 207}, "percent_of_heat_by_frequency_cm-1": {"0 to 50": 28, "50 to 100": 32, "100 to 150": 22, "150 to 200": 7, "200 to 250": 4, "250 to 300": 2, "over 300": 5}, "percent_of_heat_by_branch": {"1": 20, "2": 19, "3": 16, "4": 8, "5": 6, "6": 3, "7 to 84": 28}, "modes_that_carry_the_most_heat": [{"branch": 2, "at": "q = (1/9, 0, 0)", "equivalent_wavevectors": 2, "frequency_cm-1": 32, "speed_km_per_s": 4.2, "lifetime_ps": 58, "percent_of_heat": 5.0}, {"branch": 3, "at": "q = (0, 0, 1/5)", "equivalent_wavevectors": 2, "frequency_cm-1": 44, "speed_km_per_s": 5.5, "lifetime_ps": 33, "percent_of_heat": 4.7}, {"branch": 1, "at": "q = (1/9, 0, 0)", "equivalent_wavevectors": 2, "frequency_cm-1": 31, "speed_km_per_s": 3.7, "lifetime_ps": 57, "percent_of_heat": 4.0}, {"branch": 1, "at": "q = (1/9, 0, 1/5)", "equivalent_wavevectors": 4, "frequency_cm-1": 38, "speed_km_per_s": 3.3, "lifetime_ps": 40, "percent_of_heat": 3.8}, {"branch": 3, "at": "q = (0, 1/5, 0)", "equivalent_wavevectors": 2, "frequency_cm-1": 32, "speed_km_per_s": 3.9, "lifetime_ps": 38, "percent_of_heat": 2.9}, {"branch": 4, "at": "q = (1/9, 0, 0)", "equivalent_wavevectors": 2, "frequency_cm-1": 56, "speed_km_per_s": 6.3, "lifetime_ps": 10.0, "percent_of_heat": 2.0}, {"branch": 2, "at": "q = (0, 0, 1/5)", "equivalent_wavevectors": 2, "frequency_cm-1": 32, "speed_km_per_s": 4.0, "lifetime_ps": 25, "percent_of_heat": 1.9}, {"branch": 2, "at": "q = (2/9, 0, 1/5)", "equivalent_wavevectors": 4, "frequency_cm-1": 69, "speed_km_per_s": 3.8, "lifetime_ps": 18, "percent_of_heat": 1.7}], "heat_capacity_weighted_anharmonic_linewidth_percent_of_frequency": 1.7, "cubic_forces_at_classical_thermal_displacements_percent_of_harmonic": 13, "four_phonon_percent_of_heat_carrying_phonons_scattering": 19, "tunnelling_percent_of_conductivity": 9}, "structure": {"cell": {"a": 4.643, "b": 8.49, "c": 8.692}, "sites": [["As", "4a", 0.1156, 0.0326, 0.284], ["As", "4a", 0.1221, 0.6528, 0.902], ["O", "4a", 0.0492, 0.0049, 0.4748], ["O", "4a", 0.0965, 0.3161, 0.5408], ["O", "4a", 0.1392, 0.1088, 0.7538], ["O", "4a", 0.1755, 0.52, 0.3306], ["O", "4a", 0.2109, 0.2233, 0.2525]], "relaxed_in": "r²SCAN", "starting_structure": "a measured one from the Crystallography Open Database"}, "ground_state": {"method": "r²SCAN", "program": "dft", "energy_above_hull_meV_per_atom": 0, "magnetic_order": "none"}, "notes_on_the_results": {"notes": ["The conductivity would be 35% higher without four-phonon scattering, and 4% lower in the relaxation-time approximation.", "Our own correction for the longest sound waves, which phono3py's mesh samples poorly, gives 12% of the conductivity.", "The grains' walls are taken to scatter every phonon. The conductivity in grains includes 0.40 W/(m K) of tunnelling, which was calculated again with the walls' scattering added to the modes' widths. The values by axis within one grain include tunnelling.", "Tunnelling isn't calculated again for the mean values without four-phonon scattering and with one isotope of each element, but is held at 0.40 W/(m K).", "By the fitted force constants, the lowest optical mode at Γ is 37 cm⁻¹, with 67% of its kinetic energy on O (24% on O4 and 22% on O3) and 33% on As (19% on As1 and 13% on As2); and the lowest mode of the waves that double the cell, at q = (0, 1/2, 1/2), is 48 cm⁻¹, with 76% of its kinetic energy on O (29% on O3 and 21% on O4) and 24% on As (18% on As1). Under 40 cm⁻¹ the fit can be off by tens of cm⁻¹, and can hide a weak instability. A mode can be low because its atoms are heavy, so these shares needn't show which atom is held most loosely.", "A separate calculation of its harmonic spectrum, by frozen waves, found no imaginary mode at its own wavevectors."]}, "run_times": {"this_property": ["Drawing of randomly displaced supercells: 3 s on 4 vCPUs (AMD EPYC).", "r²SCAN single point, 74 runs: from 7 s (84 atoms, 4 k-points) to 37 s (140 atoms, 2×2×2 k-mesh) on 16 vCPUs, summing to 19 min.", "r²SCAN DFPT permittivity and Born charges with their ground state (28 atoms, 54 k-points, further k-points of its own for the field's response): 74 s on 16 vCPUs (AMD EPYC).", "phono3py and FourPhonon, phonon Boltzmann transport with three-phonon scattering and randomly sampled four-phonon processes, after a fit of force constants to given forces (28 atoms, 225 three-phonon q-points): 13 min on 16 vCPUs (AMD EPYC).", "Together these used 8.9 vCPU-hours."]}}